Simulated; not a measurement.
{"title": "SiH₂(g) + CH₃* → CH₂(SiH₃)*, at a surface Si atom on otherwise H-covered 4H-SiC(11-20)", "sort": "insertion in a surface bond", "process": "epitaxy on 4H-SiC from the vapour, or its doping, pretreatment or contamination", "equation": "SiH₂(g) + CH₃* → CH₂(SiH₃)*", "surface": "H-covered 4H-SiC(11-20): the unreconstructed a-plane. Each dangling bond bears H, except at the reacting site. The site is two bonded surface atoms (Si and C), of which the first bears CH₃ and the second H. The step takes place at the first of those two atoms. In the equation, * marks a group on the surface.", "molecules": ["silylene"], "series": [{"series": "insertion in a surface bond, as the face changes (reaction: SiH₂(g) + CH₃* → CH₂(SiH₃)*; crystal: 4H-SiC; cover of the other sites: H; other atom's group: H)", "what_changes": "the face", "here": "(11-20), at a surface Si atom"}, {"series": "insertion in a surface bond, as the reaction changes (crystal: 4H-SiC; face: (11-20); cover of the other sites: H; other atom's group: H; at a surface Si atom)", "what_changes": "the reaction", "here": "SiH₂(g) + CH₃* → CH₂(SiH₃)*"}], "method": {"slab": "The slab has 5 atomic layers, and was built at the bulk's r²SCAN+rVV10 lattice constants. Its lowest layer is held, as is the underside's ending of H. The top's reconstruction and cover were chosen, and weren't tested against others. For this record DFT relaxed all but the 32 held atoms of the slab's 115 (Si₄₀C₄₁H₃₄), in a periodic cell of 10.65 by 10.07 Å at 90° (1.07 nm²) that is 25 Å high. Any DFT that went into making the slab beforehand, as for its lattice constants, was done in our DFT code, another plane-wave PAW code.", "dft": "Plane-wave PAW DFT in VASP 6.6.1, with a cutoff of 500 eV, a 2×2 mesh of k-points shifted from Γ by 0.5 and 0.5 of a step, Gaussian smearing of 0.02 eV and a dipole correction. Each gas is one molecule in a box, at the same cutoff. The PAW datasets are VASP's C_GW_new, H_GW and Si, whose projectors are applied in real space on slabs. Structures were converged on r²SCAN+rVV10's own forces, to 0.03 eV/Å unless a doubt says otherwise, by our optimiser, in which a learned potential only chooses the next point. Each energy is then a single point from a fresh start, with its total moment held at a whole number. Where a closed shell on a slab had orbitals that polarise easily, or a narrow gap, a start with opposed moments was tried too, and a triplet if that won, if the gap was narrow or, in r²SCAN+rVV10, if one atom had filled and empty levels close together. A molecule with a small gap was tried at other total moments. Other methods began from r²SCAN+rVV10's moments, and on a slab kept an open shell's total. The lowest state is given, and that search can miss a lower one. The values in HSE06-D3(BJ), rev-vdW-DF2 and RPBE are such single points on r²SCAN+rVV10's structures, and not those methods' own minima or saddles. RPBE has no dispersion term, so can put a state that dispersion binds, as it does a large adsorbed molecule, far too high. Short launches in RPBE start each run, seed its spins, and print the charges of r²SCAN+rVV10's orbitals, which they then hold still. Their energies and forces, of which VASP can warn, aren't used.", "search": "Paths were searched with the potential PET-MAD (PET-MAD-S 1.6, learned from r²SCAN without spin), with D3(BJ) added. From 3 choices of reacting atoms it relaxed 112 poses with the bonds half made, tried to climb from 16 of them to saddles, and drove the bonds from 10 other starts, and found 9 paths, repeats included. 5 of the lowest paths were then tried in DFT. The record gives one that runs downhill from the gas if there is one, and otherwise the lowest, preferring those without side reactions. Each saddle has a negative curvature in DFT, and was followed down on both sides. A lower path, or another reaction altogether, may exist. Any barrier between the gas and the path's start wasn't searched for in DFT.", "clusters": "A value “on a cluster” is the slab's in HSE06-D3(BJ), plus the named method's less HSE06-D3(BJ)'s on CH8Si2, which is cut from each structure around the reacting atoms, with H on its 3 cut bonds. A gas is its own cluster. Those runs are PySCF's, all-electron and scalar-relativistic (X2C), with density fitting and no counterpoise correction. The functionals are in x2c-TZVPPall with added diffuse functions, and the VV10 and rVV10 terms are evaluated on densities that were converged without them. CCSD(T) is on restricted Hartree–Fock orbitals in x2c-TZVPPall, with a frozen core, and without the empty natural orbitals that MP2 and HSE06 hardly fill. MP2 adds those orbitals and the step to x2c-QZVPPall with diffuse functions, without extrapolating. Whatever the cluster leaves out, such as most of a molecule's binding by dispersion, stays the hybrid's. As a test of the cut, the change from r²SCAN+rVV10 to HSE06-D3(BJ) in the barrier differs by 0.02 eV between cluster and slab, or 3% of that value. In six other cases, ωB97M-V's values on a cluster lay a mean 0.07 eV (6%) from its values on the whole slab in our DFT code, mostly binding more, and 0.19 eV (25%) for one adsorption.", "zero_point_terms": "They are harmonic, from the vibrations of 8 atoms at and around the reacting bonds, with all the others held. Each is for r²SCAN+rVV10's own states, and needn't suit a method whose value is between others. DFT's are from central differences of 0.03 Å, which soften the turning of an X–H, so that a free H₂'s or HF's reads up to about 200i cm⁻¹. "}, "known_errors": ["This sort of step hasn't been checked against measurements. Where 17 of our saddles' energies from the gas were set against experiments, mostly for small molecules on silicon and metals, r²SCAN+rVV10 was off by 0.38 eV on average (70% of their mean size), and too low in 16. On the same structures the error was 0.30 eV (55%) in rev-vdW-DF2, 0.28 eV (51%) in RPBE. These checks, and any counts of repeated searches, are from calculations in our DFT code, another code. On our DFT code's structures for 81 cases, VASP's barriers and energies differed from that code's by a mean 0.016 eV in r²SCAN+rVV10 (1.4% of their mean size), by 0.009 eV or less in HSE06-D3(BJ) and RPBE (under 1%), and by 0.031 eV in rev-vdW-DF2 (3%). In the 38 quickest of 64 cases that were repeated whole, r²SCAN+rVV10's values differed by a median 0.013 eV (1%). But three of those searches ended with another path or site, and had values up to fourfold, or 1.5 eV, apart.", "In 94 random steps of this kind, a second search with two to four times the tries found a path more than 0.1 eV lower, or one with no barrier, in 6, where barriers averaged 1.0 eV. Six slower ones hadn't ended, and neither search can find a mechanism that wasn't among its routes.", "In our DFT code, a finer k-mesh moved barriers and reaction energies by under 0.01 eV on average (under 1%), and by 0.17 eV at most.", "Energies are electronic ones, extrapolated to no smearing, with no zero-point, thermal or entropy terms and no spin–orbit coupling. They hold for this slab and coverage, and the slab's size wasn't varied for this case."], "reacting_bonds": {"site_and_mechanism": "the Si atom enters the C–H bond", "bonds_to_form": ["Si116–C112", "Si116–H114"], "bonds_to_break": ["C112–H114"]}, "outcome": "One saddle was found on the path.", "values": [{"quantity": "barrier", "definition": "The energy of the saddle less that of the adsorbed complex. The path itself starts 0.04 eV above the latter, and no barrier between those two was calculated.", "eV": {"r²SCAN+rVV10": 0.65, "CCSD(T) on a cluster": 0.89, "HSE06-D3(BJ)": 0.8, "rev-vdW-DF2": 0.67, "RPBE": 0.69, "ωB97M-V on a cluster": 1.0}, "agreement": "The slab's 3 methods with dispersion span 0.15 eV, or 23% of r²SCAN+rVV10's value.", "zero_point_term_to_add_eV": {"r²SCAN+rVV10": -0.06}}, {"quantity": "saddle's energy from the gas", "definition": "The energy of the saddle less that of the reactants apart. It's negative where the saddle lies below the gas's level.", "eV": {"r²SCAN+rVV10": 0.17, "CCSD(T) on a cluster": 0.51, "HSE06-D3(BJ)": 0.27, "rev-vdW-DF2": 0.24, "RPBE": 0.65, "ωB97M-V on a cluster": 0.59}, "agreement": "The slab's 3 methods with dispersion agree on the sign, and span 0.10 eV, or 59% of r²SCAN+rVV10's value. RPBE, without dispersion, has the same sign as r²SCAN+rVV10.", "zero_point_term_to_add_eV": {"r²SCAN+rVV10": 0.01}}, {"quantity": "reverse barrier", "definition": "The energy of the saddle less that of the path's end.", "eV": {"r²SCAN+rVV10": 2.94, "CCSD(T) on a cluster": 3.14, "HSE06-D3(BJ)": 3.02, "rev-vdW-DF2": 2.75, "RPBE": 2.75, "ωB97M-V on a cluster": 3.18}, "agreement": "The slab's 3 methods with dispersion span 0.27 eV, or 9% of r²SCAN+rVV10's value.", "zero_point_term_to_add_eV": {"r²SCAN+rVV10": -0.09}}, {"quantity": "adsorption energy", "definition": "The energy of the adsorbed complex less that of the reactants apart. It's negative where the gas binds, before it reacts. Only places near the reacting sites were searched.", "eV": {"r²SCAN+rVV10": -0.48, "CCSD(T) on a cluster": -0.38, "HSE06-D3(BJ)": -0.53, "rev-vdW-DF2": -0.43, "RPBE": -0.04, "ωB97M-V on a cluster": -0.41}, "agreement": "The slab's 3 methods with dispersion agree on the sign, and span 0.10 eV, or 21% of r²SCAN+rVV10's value. RPBE, without dispersion, has the same sign as r²SCAN+rVV10.", "zero_point_term_to_add_eV": {"r²SCAN+rVV10": 0.07}}, {"quantity": "reaction energy", "definition": "The energy of the path's end less that of the reactants apart. It's negative where the step releases energy. The product is the minimum in which this path ends, and may not be the lowest.", "eV": {"r²SCAN+rVV10": -2.77, "CCSD(T) on a cluster": -2.63, "HSE06-D3(BJ)": -2.75, "rev-vdW-DF2": -2.51, "RPBE": -2.1, "ωB97M-V on a cluster": -2.59}, "agreement": "The slab's 3 methods with dispersion agree on the sign, and span 0.26 eV, or 9% of r²SCAN+rVV10's value. RPBE, without dispersion, has the same sign as r²SCAN+rVV10.", "zero_point_term_to_add_eV": {"r²SCAN+rVV10": 0.1}}], "rate_constants": {"about": "log₁₀ of rates in s⁻¹ over one saddle at one site, by harmonic transition-state theory. Each takes its method's energies, and r²SCAN+rVV10's quantum vibrations of the atoms that the zero-point terms cover, with those under 50 cm⁻¹ raised to that. The spread is that of the methods with dispersion. It isn't the whole error, since tunnelling, other paths, anharmonic motion and the other atoms' entropy are left out. None is given where a barrier is too low for the theory, or from a molecule that the method binds by under 3kT. They haven't been checked against measurements, and aren't rates of growth or etching.", "tables": [{"of": "From the gas over the saddle. It's for a free site and an ideal gas at 1 Torr, and holds while adsorbed molecules mostly desorb again. None is given where they would mostly fill the site.", "rates": [{"celsius": 1100, "log10_per_second": {"r²SCAN+rVV10": 2.2, "CCSD(T) on a cluster": 0.9, "HSE06-D3(BJ)": 1.8, "rev-vdW-DF2": 1.9, "RPBE": 0.4, "ωB97M-V on a cluster": 0.6}, "spread_in_decades": 1.6}, {"celsius": 1350, "log10_per_second": {"r²SCAN+rVV10": 2.4, "CCSD(T) on a cluster": 1.4, "HSE06-D3(BJ)": 2.1, "rev-vdW-DF2": 2.2, "RPBE": 0.9, "ωB97M-V on a cluster": 1.1}, "spread_in_decades": 1.3}, {"celsius": 1600, "log10_per_second": {"r²SCAN+rVV10": 2.6, "CCSD(T) on a cluster": 1.7, "HSE06-D3(BJ)": 2.3, "rev-vdW-DF2": 2.4, "RPBE": 1.3, "ωB97M-V on a cluster": 1.5}, "spread_in_decades": 1.1}]}, {"of": "From the adsorbed complex over the saddle. The molecule can desorb instead, so this doesn't rank gases by how readily they react.", "rates": [{"celsius": 1100, "log10_per_second": {"r²SCAN+rVV10": 10.4, "CCSD(T) on a cluster": null, "HSE06-D3(BJ)": 9.8, "rev-vdW-DF2": 10.3, "RPBE": null, "ωB97M-V on a cluster": null}}, {"celsius": 1350, "log10_per_second": {"r²SCAN+rVV10": null, "CCSD(T) on a cluster": null, "HSE06-D3(BJ)": 10.2, "rev-vdW-DF2": null, "RPBE": null, "ωB97M-V on a cluster": null}}]}, {"of": "Backwards from the path's end over the saddle.", "rates": [{"celsius": 1100, "log10_per_second": {"r²SCAN+rVV10": 3.1, "CCSD(T) on a cluster": 2.4, "HSE06-D3(BJ)": 2.8, "rev-vdW-DF2": 3.8, "RPBE": 3.8, "ωB97M-V on a cluster": 2.2}, "spread_in_decades": 1.6}, {"celsius": 1350, "log10_per_second": {"r²SCAN+rVV10": 4.8, "CCSD(T) on a cluster": 4.2, "HSE06-D3(BJ)": 4.5, "rev-vdW-DF2": 5.4, "RPBE": 5.4, "ωB97M-V on a cluster": 4.0}, "spread_in_decades": 1.4}, {"celsius": 1600, "log10_per_second": {"r²SCAN+rVV10": 6.0, "CCSD(T) on a cluster": 5.5, "HSE06-D3(BJ)": 5.8, "rev-vdW-DF2": 6.5, "RPBE": 6.5, "ωB97M-V on a cluster": 5.3}, "spread_in_decades": 1.2}]}]}, "notes": ["HSE06-D3(BJ)'s exact exchange is on VASP's coarser grid (PRECFOCK = Fast). "], "states": {"about": "All of these are r²SCAN+rVV10's, unless a key names another method. An atom's number is its place in the cell, and a bonded neighbour is any atom within about 1.3 times the sum of the covalent radii, which at a saddle can be a mere contact. Energies count from the surface before the step, with any arriving gas far away. An imaginary wavenumber is from DFT's curvature along a direction that the optimiser's model gave, so its size is roughly a lower limit. Stiff vibrations are the harmonic ones above 1300 cm⁻¹, of the atoms around the reacting bonds alone. A slab's gap and edges are those of the whole thin slab at its k-points, surface states and underside included, so they aren't the material's own. Those points omit Γ, so they can overstate even the slab's gap, and serve only to compare states. Where a molecule has no bound empty level, its LUMO is a state of its box. The dipole is the whole cell's, and is positive where its positive end is on top. Bader's charges are from VASP's smooth valence density, in basins that critic2 found, and in tests lay up to 0.23 e from those of our DFT code (about 6% of Si's, and 10% of H's). ", "in_order": [{"state": "the surface before the step", "is": "a minimum", "lengths_Å": {"C112–H114": 1.1}, "stiff_vibrations_per_cm": [1437, 1447, 3007, 3090, 3132], "bonded_neighbours_Å": {"C112": "H113 1.09, H115 1.09, H114 1.10, Si9 1.88", "H114": "C112 1.10"}, "bader_charges_e": {"C112": -0.73, "H114": 0.01}, "gap_eV": {"r²SCAN+rVV10": 3.95, "HSE06-D3(BJ)": 4.53}, "band_edges_from_the_vacuum_eV": {"r²SCAN+rVV10": {"highest_filled": -5.49, "lowest_empty": -1.54}, "HSE06-D3(BJ)": {"highest_filled": -5.89, "lowest_empty": -1.36}}, "dipole_e_Å": 0.06}, {"state": "the arriving gas", "is": "a molecule of SiH₂", "stiff_vibrations_per_cm": [2040, 2041], "bonded_neighbours_Å": {"Si116": "H118 1.52, H117 1.52"}, "bader_charges_e": {"Si116": 1.32}, "homo_lumo_gap_eV": {"r²SCAN+rVV10": 2.24, "HSE06-D3(BJ)": 3.01}}, {"state": "the adsorbed complex", "is": "a minimum off the path, the lowest that was found with the gas whole, which may lie at another site", "energy_eV": -0.48, "lengths_Å": {"Si116–H114": 1.99, "Si116–C112": 2.71}, "stiff_vibrations_per_cm": [1380, 1441, 2027, 2052, 2707, 3059, 3139], "bonded_neighbours_Å": {"C112": "H113 1.09, H115 1.09, H114 1.12, Si9 1.90", "H114": "C112 1.12", "Si116": "H117 1.52, H118 1.52"}, "bader_charges_e": {"C112": -0.7, "H114": -0.07, "Si116": 1.3, "sum over the atoms from the gas": -0.01}, "gap_eV": {"r²SCAN+rVV10": 2.87, "HSE06-D3(BJ)": 3.6}, "dipole_e_Å": -0.14}, {"state": "the path's start", "is": "a minimum", "energy_eV": -0.44, "lengths_Å": {"Si116–C112": 2.72, "Si116–H114": 1.97, "C112–H114": 1.13}}, {"state": "the saddle", "is": "a saddle", "energy_eV": 0.17, "lengths_Å": {"Si116–C112": 2.31, "Si116–H114": 1.51, "C112–H114": 1.55}, "angles_deg": {"H114–C112–Si116": 40, "C112–H114–Si116": 98}, "imaginary_wavenumber_per_cm": 1139, "stiff_vibrations_per_cm": [1385, 2129, 2190, 2202, 3081, 3152], "bonded_neighbours_Å": {"C112": "H113 1.09, H115 1.09, Si9 1.88, Si116 2.31", "H114": "Si116 1.51", "Si116": "H117 1.49, H118 1.49, H114 1.51, C112 2.31"}, "bader_charges_e": {"C112": -0.93, "H114": -0.34, "Si116": 1.73, "sum over the atoms from the gas": 0.47}, "gap_eV": {"r²SCAN+rVV10": 3.39, "HSE06-D3(BJ)": 4.0}, "dipole_e_Å": -0.09}, {"state": "the path's end", "is": "a minimum", "energy_eV": -2.77, "lengths_Å": {"Si116–C112": 1.87, "Si116–H114": 1.48, "C112–H114": 2.79}, "stiff_vibrations_per_cm": [1369, 2211, 2212, 2220, 3031, 3096], "bonded_neighbours_Å": {"C112": "H113 1.09, H115 1.10, Si116 1.87, Si9 1.89", "H114": "Si116 1.48", "Si116": "H117 1.48, H118 1.48, H114 1.48, C112 1.87"}, "bader_charges_e": {"C112": -1.36, "H114": -0.66, "Si116": 2.65, "sum over the atoms from the gas": 1.33}, "gap_eV": {"r²SCAN+rVV10": 3.95, "HSE06-D3(BJ)": 4.53}, "dipole_e_Å": -0.03}]}, "structures": {"about": "Positions in Å of the reacting groups and the atoms that hold them, with the vacuum along +z. The slab is periodic in its plane, so two bonded atoms may be printed a cell apart. The minima and saddles are r²SCAN+rVV10's.", "the path's start": "Si9 4.46 5.07 13.36; C112 3.79 4.71 15.10; H113 3.64 3.68 15.42; H114 4.66 5.09 15.72; H115 2.89 5.30 15.31; Si116 4.32 6.22 17.30; H117 3.65 7.32 16.48; H118 2.99 5.63 17.72", "the saddle": "Si9 4.46 5.07 13.38; C112 3.76 4.69 15.09; H113 3.40 3.69 15.31; H114 5.13 4.35 15.75; H115 3.00 5.41 15.38; Si116 5.05 5.34 16.89; H117 4.98 6.74 16.40; H118 3.87 5.11 17.77", "the path's end": "Si9 4.46 5.07 13.40; C112 3.80 4.70 15.13; H113 3.65 3.64 15.32; H114 6.23 4.81 16.50; H115 2.83 5.20 15.25; Si116 4.85 5.36 16.53; H117 4.93 6.84 16.48; H118 4.23 4.99 17.83"}, "run_times": ["relaxations with the learned potential PET-MAD and D3(BJ) (115 atoms): 61 s on 8 vCPUs (Intel Xeon).", "search for the step's paths with the learned potential PET-MAD and D3(BJ) (118 atoms): 2,547 s on 16 vCPUs (AMD EPYC).", "single points of a molecule or a capped cluster in HSE06-D3(BJ), ωB97M-V, r²SCAN+rVV10, in a triple-zeta basis, in PySCF, 5 runs (3 to 11 atoms): 8 to 43 s each on 8 vCPUs (AMD EPYC).", "CCSD(T) of a molecule or a capped cluster in a triple-zeta basis, with MP2 in a quadruple-zeta one, in PySCF, 5 runs (3 to 11 atoms): 9 to 32 s each on 8 vCPUs (AMD EPYC)."]}